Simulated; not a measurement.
{"formula": "MnWO4", "space_group": "P2/c", "property": "the optical frequencies, with the atoms that move in each", "method": {"name": "lattice dynamics at Γ, starting from the crystal as relaxed in optB86b-vdW", "program": "VASP 6.6.1", "run_in": "optB86b-vdW", "as_run": ["VASP calculated the vibrations at Γ from displacements in optB86b-vdW, for the relaxed crystal, in its magnetic order."], "in_general": "The harmonic frequencies at the zone centre of the primitive cell are calculated in the ground state's own method and magnetic order, for a metal or an insulator. They leave out the longitudinal shift, anharmonicity and the rest of the zone, so they can't show that a crystal is stable. Against 15 or more crystals' measurements, r²SCAN's and HSE06's highest frequency was typically 2 or 3% off, more if soft. Our DFT code gives the force constants, or VASP the forces on displaced atoms, from which our own scripts take them. The scripts impose the crystal's symmetry and the acoustic sum rule, and find the modes."}, "notes": ["VASP calculated the vibrations at Γ from displacements in optB86b-vdW, for the relaxed crystal, in its magnetic order."], "values": {"lowest_optical_vibration_at_Γ_in_cm⁻¹": 96, "highest_vibration_at_Γ_without_the_longitudinal_shift_in_cm⁻¹": 786}, "structure": {"cell": {"a": 4.739, "b": 5.737, "c": 4.995, "beta": 91.06}, "sites": [["Mn", "2e", 0, 0.1763, 0.25], ["W", "2f", 0.5, 0.678, 0.25], ["O", "4g", 0.2428, 0.124, 0.5995], ["O", "4g", 0.2834, 0.3939, 0.0622]], "relaxed_in": "optB86b-vdW", "starting_structure": "a measured one from the Crystallography Open Database"}, "notes_on_the_results": {"notes": ["Optical vibrations at Γ in cm⁻¹, each with the element that has the largest share of its kinetic energy: 96 (83% W), 126 (60% W), 159 (52% Mn), 160 (46% O), 177 (67% O), 179 (81% Mn), 182 (58% Mn), 197 (67% Mn), 215 (65% Mn), 237 (86% O), 264 (70% O), 268 (97% O), 279 (40% O), 287 (59% O), 301 (75% O), 304 (96% O), 327 (89% O), 332 (98% O), 362 (91% O), 386 (97% O), 412 (99% O), 438 (97% O), 457 (96% O), 484 (99% O), 519 (99% O), 521 (89% O), 624 (97% O), 626 (95% O), 652 (98% O), 711 (90% O), 734 (92% O), 782 (99% O), 786 (96% O). In a polar crystal these are the transverse frequencies.", "Each element's frequency in cm⁻¹, if one of its atoms moved in every primitive cell, all in step, with the other atoms held, as a root mean square over sites and directions: Mn 201, W 238 and O 480. The root mean square of all the frequencies at Γ, with the three acoustic ones as zero, is 412 cm⁻¹."]}, "run_times": {"this_calculation": ["VASP, optB86b-vdW forces in one displaced cell for Γ phonons, 18 runs (24 atoms, 90 k-points, spin-polarised): 19 to 70 min each on 16 vCPUs, summing to 8.1 h."]}}